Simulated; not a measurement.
{"formula": "Er5Sb3", "space_group": "P6_3/mcm", "property": "orbital make-up of the electronic states", "method": {"name": "r²SCAN+rVV10, with Löwdin's projections of the states", "program": "our DFT code", "known_error": "In our tests on 61 crystals, our DFT code and VASP agreed within 0.05 eV on a centre and 1 point on a share nine times in ten, but another choice of orbitals often changes a share by 10 to 60% of itself, and typically moves a centre by 0.1 eV, or by 0.3 for an early metal's d and 0.7 for a metal's p."}, "notes": ["Our DFT code projects the states on free atoms' orbitals, made orthogonal by Löwdin's method, and our own script averages over energy, so counts and shares are approximate.", "A shell's centre is the mean energy of the middle 80% of its filled states, over all its element's atoms, and its marks are the means around their 10% and 90% points. Its count includes its share of the bonds, so a formally empty shell has one too.", "Energies are from the Fermi level, and states are counted down to −17 eV. A shell may have gaps between its marks, so its centre is a mean and needn't be a level. Weight in a distant band can pull a mark far out, and the centre too.", "Densities of states are of both spins, and are converged to about 5%, except beside narrow peaks and in dips. Those at the Fermi level are averaged over about 0.1 eV, so beside a steep edge they take in its tail.", "The rest of the states lies in shells that aren't named, such as most elements' outer s, or in no orbital, as between the atoms. Most metals' empty p shells aren't projected on, so their neighbours' counts and shares take in part of that weight.", "The d shell of Er is wide enough to take in part of the neighbours' states, so its weight in the filled states and at the Fermi level can be too high.", "These states are calculated without spin–orbit coupling, which would split Sb 5p.", "The remaining notes are on the crystal's structure and ground state.", "Er is calculated as trivalent, with its 4f electrons held in the core, so their moment and levels are left out. Its PAW file is pslibrary's, regenerated with an added f projector that was set by agreement with VASP.", "The ground state's values with spin–orbit coupling are our DFT code's without it, plus the changes that VASP finds in r²SCAN, since our DFT code can't add it with our PAW files that hold 4f electrons in the core."], "caution": "The crystal's structure or ground state is in some doubt; see the notes after the results.", "values": {"filled_shells": {"Er 5d": {"electrons_per_atom": 2.2, "centre_eV": -2.14, "lower_mark_eV": null, "upper_mark_eV": -0.2}, "Sb 5s": {"electrons_per_atom": 1.4, "centre_eV": -10.14, "lower_mark_eV": -10.9, "upper_mark_eV": -8.3}, "Sb 5p": {"electrons_per_atom": 3.7, "centre_eV": -3.41, "lower_mark_eV": -5.0, "upper_mark_eV": -2.0}}, "states_at_the_fermi_level_per_eV_per_atom": 0.67, "mean_states_per_eV_per_atom_in_ranges_from_the_fermi_level": {"−1.5 to 0 eV": 0.5, "−0.3 to 0 eV": 0.69, "0 to 0.3 eV": 0.59, "0 to 1.5 eV": 0.71}, "shares_at_the_fermi_level_percent": {"Er 5d": 87, "Sb 5p": 5, "the rest": 7}, "states_at_the_fermi_level_per_eV_per_atom_of_its_element": {"Er 5d": 0.94, "Sb 5s": 0.007, "Sb 5p": 0.09}}, "structure": {"cell": {"a": 8.823, "c": 6.177}, "sites": [["Er", "4d", "1/3", "2/3", 0], ["Er", "6g", 0.2471, 0, 0.25], ["Sb", "6g", 0.6118, 0, 0.25]], "relaxed_in": "r²SCAN+rVV10", "starting_structure": "a calculated one from the Materials Project"}, "ground_state": {"method": "r²SCAN+rVV10", "program": "our DFT code", "energy_above_hull_meV_per_atom": 0, "magnetic_order_without_4f_moments": "ferromagnetic", "kind_of_order_is_decided_in_this_method": false}, "notes_on_the_results": {"notes": ["Part of Er 5d lies far down, among the s bands, which pull its lower mark down to −7.0 eV, so that isn't given as a value.", "Within 1.5 eV of the Fermi level the density of states, per eV and atom and averaged over about 0.1 eV, is highest (1.05) at +1.15 eV. Within 1.5 eV of the Fermi level it is lowest (0.039) at −1.45 eV.", "The remaining notes are on the crystal's structure and ground state.", "The magnetic order is undecided, since a rougher run with opposed spins, which are slight within the atomic spheres, ended near or below parallel spins and wasn't followed up. DFT often gives a metal weak moments, outside its 4f shells, that the real one lacks, so this one's may not be real."]}, "run_times": {"this_property": ["Our DFT code, r²SCAN+rVV10 single point with density of states (16 atoms, 150 k-points, 891-point k-mesh for the density of states, spin-polarised): 88 s on 16 vCPUs (AMD EPYC)."]}}